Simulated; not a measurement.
{"formula": "PbCO3", "space_group": "Pnma", "property": "relaxed structure and ground state", "method": {"name": "vdW-DF3-opt2", "program": "VASP 6.6.1", "in_general": "The crystal is relaxed with density functional theory in VASP, a plane-wave PAW code, using vdW-DF3-opt2, a nonlocal van der Waals functional, with spin. DFT starts from a learned potential's guess (PET-MAD or PET-OMat) where that lies near the starting structure, and from the starting structure too where the guess goes far. A few collinear magnetic orders are tried wherever a moment survives, and the relaxation keeps the starting symmetry unless such an order lowers it. All this is at 0 K, for perfectly ordered crystals, without zero-point energy, spin–orbit coupling or a Hubbard U. VASP gives the energies, forces and stresses, and our own optimiser moves the atoms and the cell, with the stress corrected for the finite cutoff.", "caveats": ["Spin–orbit coupling, which is left out, may narrow this gap. In our tests on 186 insulators with lead, pooled over methods from PBE and r²SCAN to hybrids and G₀W₀, it took 0.3 eV off the gap in the median, and up to 1.4."]}, "values": {"volume_Å3_per_atom": 13.46, "density_g_per_cm3": 6.59, "formation_energy_eV_per_atom": -1.509, "band_gap_eV": 3.27, "least_direct_gap_eV": 3.32, "magnetic_order": "none"}, "structure": {"cell": {"a": 6.073, "b": 5.201, "c": 8.526}, "sites": [["Pb", "4c", 0.2451, 0.25, 0.0827], ["C", "4c", 0.0903, 0.25, 0.7381], ["O", "4c", 0.1006, 0.25, 0.5862], ["O", "8d", 0.092, 0.0342, 0.8145]], "relaxed_in": "vdW-DF3-opt2", "starting_structure": "a measured one from the Crystallography Open Database", "before_relaxation": {"space_group": "Pnma", "cell": {"a": 6.141, "b": 5.179, "c": 8.492}, "sites": [["Pb", "4c", 0.2456, 0.25, 0.083], ["C", "4c", 0.0872, 0.25, 0.7378], ["O", "4c", 0.0965, 0.25, 0.587], ["O", "8d", 0.0889, 0.0356, 0.814]]}}, "measured": ["Measured at an unlisted temperature: a = 6.141 Å, b = 5.179 Å and c = 8.492 Å (Chevrier et al., Zeitschrift für Kristallographie, 1992; COD 9008411). The relaxed volume is 0.3% smaller. In the measured cell, the relaxed fractional coordinates put every atom within 0.03 Å of its measured place."], "notes_on_the_results": {"notes": ["Relaxed PbCO₃: space group Pnma, 20 atoms in the primitive cell, 13.46 Å³ per atom, 6.59 g/cm³", "Neighbours: Pb has 9 O at 2.59 to 2.76 Å. C has 3 O at 1.30 Å. O1 has 1 C at 1.30 Å and 3 Pb (1 at 2.59 and 2 at 2.76 Å). O2 has 1 C at 1.30 Å and 3 Pb (1 at 2.66, 1 at 2.67 and 1 at 2.71 Å). The shortest Pb–C distance is 3.08 Å.", "Formation energy: −1.509 eV per atom, from fcc Pb (space group Fm-3m), graphite (space group P6_3/mmc) and O₂ molecules.", "Magnetism: no moments survive from a start with parallel spins.", "Band gap (vdW-DF3-opt2): 3.27 eV, indirect, from a point near k = (0, 0.24, 0) to Γ. At their nearest, the two edges' k-points lie 0.28 Å⁻¹ apart. The least direct gap is 3.32 eV, at Γ. Spin–orbit coupling, which is left out, may narrow this gap. In our tests on 186 insulators with lead, pooled over methods from PBE and r²SCAN to hybrids and G₀W₀, it took 0.3 eV off the gap in the median, and up to 1.4. Here k is in the reciprocal axes of the conventional cell."]}, "run_times": {"this_calculation": ["VASP, vdW-DF3-opt2 single point (20 atoms, 24 k-points, spin-polarised, light settings): 1.8 min on 32 vCPUs (AMD EPYC).", "The learned potential PET-OMat, finite-difference Hessian to precondition DFT's relaxation, 2 runs (20 atoms): 8 to 10 s each on 4 vCPUs (AMD EPYC).", "VASP, vdW-DF3-opt2 relaxation, 2 runs (20 atoms): 2.4 min (24 k-points, 4 steps) and 3.2 min (72 k-points, 3 steps) on 32 vCPUs (AMD EPYC).", "VASP, vdW-DF3-opt2 single point with band energies (20 atoms, 36 k-points, bands at 87 k-points): 2.8 min on 32 vCPUs (AMD EPYC).", "Together these used 5.4 vCPU-hours."]}}